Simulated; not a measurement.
{"formula": "Pt5Al3", "space_group": "Pbam", "property": "plasma frequency and Fermi velocity", "method": {"name": "r²SCAN", "program": "The DFT code and BoltzTraP2 26.3.1", "known_error": "In our tests on 28 metals, its plasma frequencies missed the measured ones by 13% in the median and were mostly too high, most of all in the magnets Fe and FeSn, at 1.7 and 2.6 times the measured."}, "notes": ["BoltzTraP2 interpolated the bands from 396 irreducible k-points. The sums over the Fermi surface are at 300 K, without spin–orbit coupling. The plasma frequency is Drude's, unscreened. All electrons are taken to have one mean free path λ, which isn't calculated. Correlations that make electrons heavier are left out."], "structure": {"cell": {"a": 5.423, "b": 10.798, "c": 3.97}, "sites": [["Pt", "2a", 0, 0, 0], ["Pt", "4g", 0.0692, 0.2686, 0], ["Pt", "4h", 0.2077, 0.6073, 0.5], ["Al", "2c", 0, 0.5, 0], ["Al", "4h", 0.1834, 0.8606, 0.5]], "relaxed_in": "r²SCAN", "starting_structure": "a calculated one from the Materials Project"}, "values": {"plasma_frequency_eV": 3.75, "rms_fermi_velocity_1e5_m_per_s": 5.21, "resistivity_times_mean_free_path_1e-16_ohm_m2": 20.2, "lowest_plasma_frequency_eV": 3.15, "highest_plasma_frequency_eV": 4.54, "resistivity_times_mean_free_path_along_best_axis_1e-16_ohm_m2": 15.5, "resistivity_times_mean_free_path_along_worst_axis_1e-16_ohm_m2": 26.3}, "ground_state": {"method": "r²SCAN", "program": "dft", "energy_above_hull_meV_per_atom": 0, "magnetic_order": "none"}, "notes_on_the_results": {"notes": ["The plasma frequency is 4.54 eV along b, 3.41 along c and 3.15 along a, with a root mean square of 3.75.", "The resistivity times λ is 15.5 × 10⁻¹⁶ Ω m² along b, 21.7 along c and 26.3 along a, with a harmonic mean of 20.2."]}, "run_times": {"this_property": ["r²SCAN single point with band energies, 5 runs (16 atoms, 192 k-points): from 15 s (bands at 64 k-points) to 43 s (bands at 396 k-points) on 16 vCPUs, summing to 2.5 min.", "BoltzTraP2, band interpolation and Boltzmann transport, 3 runs (16 atoms, 5 bands): from 4 s (64 irreducible k-points) to 5 s (396 irreducible k-points) on 4 vCPUs (AMD EPYC), summing to 13 s.", "Together these used 41 vCPU-minutes."]}}